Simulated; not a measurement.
{"formula": "Mg14SnSi", "space_group": "P-6m2", "property": "electric field gradients and quadrupole couplings", "method": {"name": "r²SCAN", "program": "dft", "known_error": "In our tests on 74 crystals, 83 quadrupole couplings of various elements lay typically 10% from the measured ones, and within 25% four times in five, though small ones can be far off."}, "notes": ["The gradients are for atoms at rest. Vzz is the tensor's principal value of largest size. A coupling is the size of eQVzz/h, for the isotope's tabulated quadrupole moment Q (Stone, IAEA, INDC(NDS)-0833, 2021). A site's number counts its element's sites in the structure's order.", "Spin–orbit coupling is left out, which can move the gradients at and beside Sn. In our tests it moved some heavy elements' by next to nothing, and Bi's in Bi₂Se₃ by over half."], "caution": "Some of these results are doubtful; see the notes after them.", "structure": {"cell": {"a": 6.274, "c": 10.206}, "sites": [["Mg", "2g", 0, 0, 0.2494], ["Mg", "3j", 0.8329, 0.1671, 0], ["Mg", "3k", 0.8352, 0.1648, 0.5], ["Mg", "6n", 0.4988, 0.5012, 0.2574], ["Sn", "1c", "1/3", "2/3", 0], ["Si", "1d", "1/3", "2/3", 0.5]], "relaxed_in": "r²SCAN", "starting_structure": "a calculated one from the Materials Project"}, "values": {"sites": {"Mg1": {"Vzz_1e21_V_per_m2": 0.06, "asymmetry": 0.0, "Vzz_axis": "along c", "isotope": "25Mg", "quadrupole_coupling_size_MHz": 0.283, "highest_NQR_line_MHz": 0.085}, "Mg2": {"Vzz_1e21_V_per_m2": 0.43, "asymmetry": 0.89, "Vzz_axis": "at right angles to c (towards a neighbouring Sn)", "isotope": "25Mg", "quadrupole_coupling_size_MHz": 2.06, "highest_NQR_line_MHz": 0.555}, "Mg3": {"Vzz_1e21_V_per_m2": 0.59, "asymmetry": 0.19, "Vzz_axis": "at right angles to c (towards a neighbouring Si)", "isotope": "25Mg", "quadrupole_coupling_size_MHz": 2.83, "highest_NQR_line_MHz": 0.843}, "Mg4": {"Vzz_1e21_V_per_m2": 0.41, "asymmetry": 0.97, "Vzz_axis": "along c", "isotope": "25Mg", "quadrupole_coupling_size_MHz": 1.98, "highest_NQR_line_MHz": 0.526}, "Sn": {"Vzz_1e21_V_per_m2": 3.6, "asymmetry": 0.0}, "Si": {"Vzz_1e21_V_per_m2": 0.64, "asymmetry": 0.0}}}, "ground_state": {"method": "r²SCAN", "program": "dft", "energy_above_hull_meV_per_atom": 95, "magnetic_order": "none"}, "notes_on_the_results": {"notes": ["At Mg2, a coarser mesh of k-points changes the gradient by 5%.", "At Sn and Si, a coarser mesh of k-points may change the gradient by up to a quarter, or by 0.04 × 10²¹ V/m² where it is small.", "Where the asymmetry is near 1, Vzz's sign and axis say little.", "The remaining notes are on the crystal's structure and ground state.", "Learned potentials relaxed some other structures of this formula and put them higher, and DFT didn't calculate them, so one may still be lower."]}, "run_times": {"this_property": ["r²SCAN single point with electric field gradients (16 atoms, 700 k-points): 16 s on 16 vCPUs (AMD EPYC).", "r²SCAN single point with electric field gradients (16 atoms, 320 k-points): 27 s on 4 vCPUs (Intel Xeon).", "Together these used 6.1 vCPU-minutes."]}}